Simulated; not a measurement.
{"property": "capture of carriers at a defect's level", "host": "α-Al₂O₃", "formula": "Al2O3", "space_group": "R-3c", "defect": "C on a site of Al next to a vacancy of Al", "symbol": "C_Al–v_Al", "level": "(0/-1)", "series": ["Capture at the levels of C_Al–v_Al in α-Al₂O₃", "Capture at the (0/-1) level of C_Al in α-Al₂O₃, alone and with a neighbouring defect", "Capture at the (0/-1) level of v_Al in α-Al₂O₃, alone and with a neighbouring defect"], "method": "Every value is calculated by DFT, and not measured, in our plane-wave PAW DFT code. Each is under its method's name: the screened hybrid HSE06; DD-r²SCAN, which is r²SCAN with a share of 1/ε∞ = 0.322 of unscreened exact exchange; the middle-range hybrid HISS; or plain r²SCAN, whose gap is too narrow. The cell has 190 sites, on r²SCAN's lattice, with one mean-value k-point and smooth cutoffs centred on 510 eV (HSE06 and HISS) and 540 eV (DD-r²SCAN and r²SCAN). Each charge's start came from a search of many sites, shapes and spins in r²SCAN and HSE06, on an earlier build. HSE06 relaxed those starts. To find two states that a downhill path joins, one charge's structure is then given the other charge and relaxed. Each method relaxed both states at those spins, and followed each along the line through the minima, with closed shells kept unpolarised. Lower electronic states were searched for at both minima's structures, and not at the other points. The points take a looser SCF tolerance than the default, which moved a test's energy by under 0.2 meV. Where the carrier leaves its orbital on the defect, the difference of the two curves is extended as a straight line. Levels have Kumagai and Oba's correction (Phys. Rev. B 89, 195205), and count from that method's own band edges. The ions beyond the cell are added, as a second vibration that a point charge displaces, to the relaxation energies, Huang–Rhys factors, light, barriers and cross-sections. Cross-sections follow Alkauskas, Yan and Van de Walle (Phys. Rev. B 90, 075202), on each method's anharmonic curves. All take HSE06's electron–phonon coupling with the bands within 26 meV of the edge, uncorrected for the cell's charge, and a point charge's Sommerfeld factor at HSE06's harmonic mean mass. That analysis is by our own code. There is no spin–orbit coupling, dispersion term, vibrational entropy or narrowing of the gap by vibrations.", "lab_check": {"result": "This kind missed most of the marks that were set before it was compared with measurements. Only its levels passed. The figures are HSE06's, mostly for Si, Ge and GaN, and no gate oxide or silicon nitride was checked.", "levels": "Passed in HSE06 and DD-r²SCAN, and missed in the other two. 55 of 57 were found, and missed by 0.13 eV on average (10% of the gap), and by up to 0.67. DD-r²SCAN's missed by 0.13, HISS's by 0.18 and r²SCAN's by 0.28. Differences within a host missed by 0.14 eV, which is 90% of their mean size, though those over 0.2 eV had the right sign in 93% of pairs. The only three in oxides (Ga₂O₃ and ZnO) were all about 0.4 eV too shallow (34 to 71% of their depth). HSE06's gaps of GaN and AlN are 8% too narrow, and the other hybrids' 5 to 16% too wide. Oxides' gaps may be further off.", "relaxation_energies": "Missed. 20 were too large by 0.17 eV on average (53% of the measured mean), as an offset and not a factor, and the other hybrids' were larger still. In GaN about 0.07 eV of that comes from how the measured ones are defined. Changes within a host were good to 28%, and those over 0.1 eV had the right sign in 96% of pairs. Ten phonon energies were 37% too low, largely as they leave out the ions beyond the cell.", "light": "Missed. All 16 energies were too low, by 0.45 eV on average (17%; DD-r²SCAN's missed by 12% and HISS's by 11%) and by up to 1.3 in ZnO, though changes over 0.2 eV within a host all had the right sign. Ten widths in GaN were within 11% on average, but their order was unreliable.", "cross_sections": "Missed badly. 30 of 44 got a value. The 16 that release under three times their relaxation energy were off by a median factor of 10, and by up to 10⁵. The other 14 were off by a median factor of about 6,000, and by up to 10¹⁰ or more, nearly all too low, as were all 7 at attractive centres.", "barriers": "Missed. The cross-sections' own had a value for only 11, which missed by 0.02 eV on average, or as much as their size. Of the 16 classical barriers on the curves, 8 were under 0.1 eV, and the rest were 0.12 to 2.3 eV. So a high barrier or a small cross-section here doesn't show that the real capture is slow."}, "known_error": "A random sample, of 69 levels of 25 defects, was repeated in HSE06 in a cell about twice as large, at one k-point. In gaps over 2 eV the levels moved by 0.3% of the gap on average, the relaxation energies by 1.5% of their mean and the barriers by 5% of theirs. In narrower gaps those were 1.3%, 7% and 27%, the last mostly in a few cases. Cross-sections typically moved under twofold, but at worst by over 10⁵ (in Ge). By the later, fuller set of those repeats, about one in nine distances between the minima, and one in seven Huang–Rhys factors, moved by 10% or more. Searching 26 crossings in all coordinates changed their barriers by about 20% of their mean, and lowered 5 by over 0.1 eV. In a small cell, VASP's HSE06 repeated 172 sums of the two relaxation energies to 0.3% of their mean in the wider gaps, and to 0.5% in the narrower. In one more it ended in another electronic state, and was 55% higher. A barrier that rests on an extended curve is rough. Searching 61 defects again, with three times the random moves, found a lower state at 7 of their 183 stable charges (4%).", "definitions": "Q is the mass-weighted distance along the straight line from the higher charge's minimum (x = 0) to the lower's (x = 1). A charge's relaxation energy is its energy at the other's structure above its own minimum. Its phonon energy is from the cell's curvature along Q about that minimum, and its Huang–Rhys factor counts the phonons in its relaxation. A barrier on the curves is the least classical energy at which the two states meet, with the carrier at its band's edge. Tunnelling or a crossing off the line can make a real activation energy far lower, and a repulsive centre's field adds to it. Marcus's is (released − λ)²/4λ, for the mean relaxation energy λ, where the two are within twofold. A capture is inverted if it releases more than the final charge's relaxation energy. Light's energies are vertical ones, between the level and that band's edge. They're given where they lie in the gap and both charges keep the carrier on the defect, and don't show that it glows. A width is at half height, for a Gaussian. It takes one vibration along the line for all those in the cell, and so is narrower than they would give wherever soft and stiff ones both take part. A cross-section is for direct capture by many phonons alone, into one final structure, and is the coefficient over √(3kT/m), with the density-of-states mass. It leaves out capture through excited or hydrogen-like states, other vibrations, Auger capture and light, so a real one can be far larger. The carrier is taken to be in its band, though many oxides trap holes by themselves. A host's atom between the sites, with an empty site beside it, has sometimes just swung aside by about 1 Å, with its bonds whole. A small v is a vacancy.", "notes_with_values_in_HSE06_unless_they_name_another_method": ["Some of these results are doubtful; see the notes after them."], "band_gap_eV": {"HSE06": 8.11, "DD-r²SCAN": 10.15, "HISS": 9.45, "r²SCAN": 7.15}, "level_above_valence_band_eV": {"HSE06": 1.42, "DD-r²SCAN": 2.49, "HISS": 1.94, "r²SCAN": 0.81}, "distance_between_the_minima_u½Å": {"HSE06": 1.54, "DD-r²SCAN": 1.63, "HISS": 1.63, "r²SCAN": 0.59}, "longest_move_of_an_atom_Å": {"HSE06": 0.16, "DD-r²SCAN": 0.18, "HISS": 0.18, "r²SCAN": 0.04}, "part_of_each_relaxation_energy_from_ions_beyond_the_cell_eV": 0.39, "states": [{"charge": 0, "net_spin_μB": 2, "structure_in_HSE06": "One Al lies between the sites, with 6 O at 1.89 to 1.95 Å. A 6-fold site of Al is empty, 1.86 Å from the Al and 5.20 Å from the C. A 6-fold site of Al is empty, 4.64 Å from the Al and 1.30 Å from the C. A 6-fold site of Al is empty, 1.99 Å from the Al and 1.35 Å from the C. Those two atoms are 3.34 Å apart.", "relaxation_energy_eV": {"HSE06": 1.01, "DD-r²SCAN": 1.51, "HISS": 1.48, "r²SCAN": 0.57}, "phonon_energy_meV": {"HSE06": 59, "DD-r²SCAN": 62, "HISS": 62, "r²SCAN": 66}, "Huang_Rhys_factor": {"HSE06": 14.0, "DD-r²SCAN": 22.0, "HISS": 21.0, "r²SCAN": 6.3}}, {"charge": -1, "net_spin_μB": 1, "structure_in_HSE06": "One Al lies between the sites, with 6 O at 1.89 to 1.95 Å. A 6-fold site of Al is empty, 1.86 Å from the Al and 5.20 Å from the C. A 6-fold site of Al is empty, 4.64 Å from the Al and 1.30 Å from the C. A 6-fold site of Al is empty, 1.99 Å from the Al and 1.35 Å from the C. Those two atoms are 3.34 Å apart.", "relaxation_energy_eV": {"HSE06": 1.34, "DD-r²SCAN": 1.72, "HISS": 1.73, "r²SCAN": 0.59}, "phonon_energy_meV": {"HSE06": 66, "DD-r²SCAN": 67, "HISS": 67, "r²SCAN": 69}, "Huang_Rhys_factor": {"HSE06": 18.0, "DD-r²SCAN": 23.0, "HISS": 23.0, "r²SCAN": 6.5}}], "electron_capture": {"reaction": "C_Al–v_Al(0) + e⁻ → C_Al–v_Al(-1)", "centre": "neutral", "energy_released_eV": {"HSE06": 6.7, "DD-r²SCAN": 7.66, "HISS": 7.5, "r²SCAN": 6.34}, "barrier_rests_on_an_extended_curve_in": "HSE06, DD-r²SCAN, HISS and r²SCAN", "barrier_on_the_curves_eV": {"HSE06": "over 2.5", "DD-r²SCAN": "over 2.5", "HISS": "over 2.5", "r²SCAN": "over 2.5"}, "Marcus's_barrier_eV": {"HSE06": "over 2.5", "DD-r²SCAN": "over 2.5", "HISS": "over 2.5", "r²SCAN": "over 2.5"}, "emitted_light_eV": {"HSE06": 5.36, "DD-r²SCAN": 5.93, "HISS": 5.77, "r²SCAN": 5.75}, "its_width_at_0_K_eV": {"DD-r²SCAN": 0.84, "HISS": 0.84, "r²SCAN": 0.56}, "absorbed_light_that_frees_the_carrier_eV": {"HSE06": 7.71, "DD-r²SCAN": 9.17, "HISS": 8.98, "r²SCAN": 6.91}, "doubts_on_the_cross_section": "In HSE06 the capture releases over three times its relaxation energy, where one vibration gives far too little, and other routes usually take over.", "direct_multiphonon_cross_section_at_300_K_cm²": {"HSE06": "under 1e-24", "DD-r²SCAN": "under 1e-24", "HISS": "under 1e-24", "r²SCAN": "under 1e-24"}, "in_HSE06": {"coupling_eV_per_u½Å": 0.0038, "coupling_taken_at": "C_Al–v_Al(-1)", "Sommerfeld_factor_at_300_K": 1.0}}, "hole_capture": {"reaction": "C_Al–v_Al(-1) + h⁺ → C_Al–v_Al(0)", "centre": "attractive", "energy_released_eV": {"HSE06": 1.42, "DD-r²SCAN": 2.49, "HISS": 1.94, "r²SCAN": 0.81}, "barrier_rests_on_an_extended_curve_in": "DD-r²SCAN and HISS", "barrier_on_the_curves_eV": {"HISS": 0.02, "r²SCAN": 0.03}, "Marcus's_barrier_eV": {"HSE06": 0.01, "DD-r²SCAN": 0.12, "HISS": 0.02, "r²SCAN": 0.02}, "emitted_light_eV": {"HSE06": 0.41, "DD-r²SCAN": 0.98, "HISS": 0.46, "r²SCAN": 0.24}, "absorbed_light_that_frees_the_carrier_eV": {"HSE06": 2.76, "DD-r²SCAN": 4.22, "HISS": 3.67, "r²SCAN": 1.41}, "doubts_on_the_cross_section": "The coupling was taken at a minimum beyond the stretch over which the curves follow one orbital, so it may be another orbital's. The coupling is that of one of several orbitals of nearly the same energy, so the carrier's own may differ. A value over 2.0e-14 cm² passes what s-wave scattering allows at 300 K, so it only shows that the capture is very fast.", "direct_multiphonon_cross_section_at_300_K_cm²": {"HSE06": 3.1e-14, "DD-r²SCAN": 1e-14, "HISS": 8e-14, "r²SCAN": 1.7e-14}, "its_range_among_the_hybrids_in_decades": 0.9, "in_HSE06": {"coupling_eV_per_u½Å": 0.036, "coupling_taken_at": "C_Al–v_Al(0)", "Sommerfeld_factor_at_300_K": 15.0, "coefficient_at_300_K_cm³_per_s": 2.5e-07, "cross_section_cm²": {"150 K": 6.1e-14, "450 K": 2.3e-14}, "its_activation_energy_near_300_K_eV": -0.02}}, "agreement_between_methods": {"the_level_lies": {"in the gap's lower half": "HSE06, DD-r²SCAN, HISS and r²SCAN"}, "the_lower_barrier_on_the_curves_is": {"the hole's": "HSE06, DD-r²SCAN, HISS and r²SCAN"}, "the_electron's_capture_is": {"inverted": "HSE06, DD-r²SCAN, HISS and r²SCAN"}, "the_hole's_capture_is": {"inverted": "HSE06, DD-r²SCAN, HISS and r²SCAN"}, "range_of_λ_among_the_hybrids_as_percent_of_its_mean": 30}, "atoms_in_HSE06": {"orbital_that_takes_the_carrier": "By Löwdin's projections at x = 0.5 and one k-point, which can make like atoms differ, it has 64% on O15 (mostly p) and 12% on O19 (mostly p), and 2% on the half of the atoms that is furthest from the defect.", "bonds_and_near_distances_that_change_most_Å_from_0_to_-1": ["O18–Al3 1.951 → 2.104", "O15–Al2 1.992 → 1.844", "Al3–O15 1.885 → 1.756", "Al2–O16 1.882 → 1.991", "O15–Al5 1.867 → 1.768", "Al4–O19 2.067 → 1.976", "O5–O15 4.056 → 3.989", "O4–O15 2.969 → 2.920", "O14–O4 3.952 → 3.993"], "shortest_distances_between_a_vacancy's_neighbours_Å": ["O–O 2.22 → 2.22 (2.53 in the perfect crystal)", "O–O 2.22 → 2.22 (2.53 in the perfect crystal)", "O–O 2.22 → 2.22 (2.53 in the perfect crystal)", "O–O 2.64 → 2.68 (2.53 in the perfect crystal)", "O–O 2.66 → 2.66 (2.62 in the perfect crystal)", "O–O 2.68 → 2.68 (2.62 in the perfect crystal)"], "columns": "atom | place at x = 0, in Å from the defect's middle | move to x = 1, in Å | moments at x = 0 and 1, in μB | Bader charges likewise", "about_those_places": "The cell is periodic, and some of these atoms lie nearer to each other, or to the defect's middle, by their images in the next cell than by these places."}, "curves_in_HSE06": {"columns": "x | Q in u½Å | the cell's energy in eV above its own minimum, of C_Al–v_Al(0) | of C_Al–v_Al(-1). Brackets mark a point that the curve leaves out, as one charge's electrons are changing their state there or before it, and a dash one that wasn't obtained.", "points": ["-1.59 | -2.44 | 2.608 | –", "-1.17 | -1.80 | 1.405 | –", "-0.78 | -1.19 | 0.605 | –", "-0.39 | -0.59 | 0.148 | (1.286)", "0.00 | 0.00 | 0.000 | (0.947)", "0.25 | 0.38 | 0.060 | 0.633", "0.50 | 0.77 | 0.229 | 0.294", "0.75 | 1.15 | 0.448 | 0.075", "1.00 | 1.54 | 0.615 | 0.000", "1.34 | 2.07 | 0.837 | 0.147", "1.69 | 2.60 | (1.317) | 0.610", "2.04 | 3.13 | (2.125) | 1.412", "2.39 | 3.68 | – | 2.615"]}, "host_crystal": {"primitive_cell_Å": ["-4.7596 0.0000 0.0000", "2.3798 -4.1219 0.0000", "-2.3798 1.3740 4.3321"], "supercell_matrix": [[-2, -3, -1], [0, 2, -1], [3, 0, -1]], "nearest_image_Å": 12.7, "means_over_directions_in_r²SCAN": {"optical_permittivity": 3.1, "static_permittivity": 10.1, "mean_longitudinal_optical_phonon_meV": 108}, "masses_of_one_band_and_valley_in_HSE06": {"electron": {"density_of_states": 0.38, "harmonic_mean": 0.38}, "hole": {"density_of_states": 2.1, "harmonic_mean": 0.9}}}, "notes_on_the_results": {"notes_with_values_in_HSE06_unless_they_name_another_method": ["In C_Al–v_Al(0), C has left its site.", "In the search for starts C_Al–v_Al(0) had another spin within 0.1 eV, so its spin is undecided.", "In C_Al–v_Al(-1), C has left its site.", "In HSE06 the carrier moves to other atoms on the way to the valence band, and the curves follow it. Its first orbital might give a lower barrier.", "In HSE06, DD-r²SCAN and HISS the carrier changes its orbital on the defect between the minima. The curves keep to one orbital, so barriers beyond that change are less sure.", "In r²SCAN C_Al–v_Al(-1) has a partly filled level, so its values are less sure."]}, "run_times": ["HSE06 relaxation and search for lower electronic states in our DFT code, 3 runs (189 atoms): 24 to 43 s each on one H100.", "HSE06 in our DFT code: both charges' relaxations, the points of both curves, and the searches for lower electronic states (189 atoms): 232 s on one H100.", "HSE06 relaxation of the perfect supercell, and band edges in the primitive cell, in our DFT code (190 atoms): 22 s on one H200.", "HSE06 electron–phonon couplings with the band edges in our DFT code (189 atoms): 132 s on one H100.", "DD-r²SCAN in our DFT code: both charges' relaxations, the points of both curves, and the searches for lower electronic states (189 atoms): 301 s on one H100.", "DD-r²SCAN relaxation of the perfect supercell, and band edges in the primitive cell, in our DFT code (190 atoms): 14 s on one H200.", "HISS in our DFT code: both charges' relaxations, the points of both curves, and the searches for lower electronic states (189 atoms): 242 s on one H100.", "HISS relaxation of the perfect supercell, and band edges in the primitive cell, in our DFT code (190 atoms): 28 s on one H200.", "r²SCAN in our DFT code: both charges' relaxations, the points of both curves, and the searches for lower electronic states (189 atoms): 1,292 s on 32 vCPUs (Intel Xeon Platinum 8375C).", "r²SCAN relaxation of the perfect supercell, and band edges in the primitive cell, in our DFT code (190 atoms): 12 s on 32 vCPUs (AMD EPYC)."]}